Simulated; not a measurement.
{"subject": "Diffusion of one Cu adatom on Co(0001) with Mo in a quarter of its top layer", "series": ["Adatoms on Co(0001) with Mo in a quarter of its top layer, in which the adatom changes", "Cu adatoms on Co(0001), with a solute in a quarter of its top layer, in which the solute changes"], "substrate": "The cell has Co₆₀Mo₄ and one adatom, in 10.06 × 10.06 Å at 60°, and is 22.0 Å high. It was cut from the hcp crystal (a = 2.516 Å in RPBE, and r²SCAN+rVV10's c/a of 1.626), with close-packed rows along x, and its lowest 32 atoms are held. The added element's arrangement is a chosen model, p(2×2), and wasn't compared with others, such as mixed, clustered or misfitted ones. In RPBE the slab's moments of over 0.3 μB are of both signs. The clean slab was relaxed in each semilocal method, also from one random shake, which found nothing lower by over 0.02 eV. No other reconstruction was tried, whatever the real face does.", "method": {"RPBE": "Plane-wave PAW in the DFT code, with a cutoff of 420 eV (the middle of a smooth one), 3 × 3 k-points centred on Γ, Gaussian smearing of 0.15 eV extrapolated to zero, and a dipole correction. Spin is collinear, with a free moment. Each site and saddle is converged to 0.03 eV/Å on DFT's own forces, and each saddle's DFT curvature along its path is negative or nearly zero, unless a doubt says otherwise. Forces had an SCF tolerance of 1e-6 eV an atom, which is looser than the default. Each energy had the default, and the program's search for lower electronic states. In a magnetic slab that search keeps the order of the slab's moments.", "r²SCAN+rVV10": "Converged in the same way at its own lattice constant (-2.1%), with a cutoff of 510 eV. Its points began at RPBE's, and it had no search of its own for other sites or paths.", "search": "The learned potential PET-OMat-S v1.0.0, corrected to this case's 16 RPBE points, proposed the structures. From 10 unlike places it found 2 sites and traced 1 path between sites, and 5 exchanges with one surface atom, of which DFT followed the lowest if it came within about 0.6 eV of the hops. Every energy here is DFT's, but which sites a saddle joins, and the stability of each point in other directions, rest on that corrected potential. An exchange that DFT didn't follow can still end far below the adatom's lowest site.", "left_out": "The energies have no zero-point or thermal part, and no spin–orbit coupling. The cell is neutral, and the surface has no defects but those named."}, "known_errors": ["No measurement on a strained, capped, alloyed or partly covered metal was compared. Against 87 measured barriers on flat faces, mostly of metals, r²SCAN+rVV10's median error is 26% (0.08 eV), more often too high than too low, which misses our mark of 20%. Between cases that share an adatom or a substrate and differ by over 0.1 eV, it has the right order in 169 of 186 pairs, with a mean error of 47% of the mean difference. The measurements have errors too, and those of different laboratories sometimes differ severalfold. On the 67 that all three have, the median errors are 25% in r²SCAN+rVV10, 26% in PBEsol and 19% in RPBE.", "Against 26 measured adsorption energies of metal atoms, nearly all on metals, r²SCAN+rVV10's median error is 26% (0.53 eV; always guessing the measured median gives 15%), and it binds too strongly in 21. That misses our mark of 10%.", "A harder search from other starts, begun on another potential, was made for 24 random cases of this sort. It changed none of 31 barriers by over 0.03 eV, and 2 more had a value in only one of the searches. Rearranged structures are only met by chance, and it met one over 0.1 eV below the usual search's lowest in 1 of those cases. In one its lowest site was 1.6 eV (20%) higher.", "In 15 random cases on flat metals, two more layers with a finer k-mesh and more vacuum changed barriers by a mean of 0.01 eV (2% of their mean size) and at most 0.03 eV, and adsorption energies by a mean of 0.04 eV (1% or less of their mean size) and at most 0.14 eV. In 1 case the larger cell gave no barrier. In one more the two cells' lowest sites were unlike structures, 2.8 eV apart.", "In 11 random cases on flat metals, a wider cell changed barriers by a mean of 0.01 eV (3% of their mean size) and at most 0.07 eV, and adsorption energies by a mean of 0.04 eV (1% of their mean size) and at most 0.11 eV. In one more the two cells' lowest sites were unlike structures, 1.1 eV apart."], "meanings": "An adsorption energy is from the clean slab and the free atom, and is negative where the atom binds. A barrier for hopping is the highest saddle on the lowest route that was found from the adatom's lowest site to a copy of it, less that site's energy. A structure counts as rearranged, and not as a site, if an atom of the slab has left its place, or if the adatom lies over 2 Å below where it would touch the slab from above (by covalent radii).", "energies_eV": {"barrier for hopping, in the easiest direction": {"RPBE": 0.252, "r²SCAN+rVV10": 0.352}, "adsorption energy": {"RPBE": -2.78, "r²SCAN+rVV10": -3.604}}, "rates_per_second": {"about": "At 25, 100, 250 and 400 °C, for crossing one copy of that saddle from the site that its barrier counts from, by transition-state theory with no tunnelling or recrossing. Every method takes RPBE's prefactors, which treat the adatom alone, on a held slab, as a quantum harmonic oscillator. The prefactors haven't been checked against measurements, and an error of 0.1 eV in a barrier changes a rate 49-fold at 25 °C and 5.6-fold at 400 °C.", "hopping, in the easiest direction": {"prefactor": "1.8e12, 1.8e12, 1.8e12, 1.8e12 (from vibrations of 2.2, 2.2 and 5.4 THz at the site, and 2.7 and 5.4 THz across the saddle)", "RPBE": "1.0e8, 7.2e8, 6.8e9, 2.4e10", "r²SCAN+rVV10": "2.1e6, 3.2e7, 7.4e8, 4.2e9"}}, "routes_in_RPBE": {"barrier for hopping, in the easiest direction": "Routes of this height span the whole plane. On the corrected potential one of them has 2 moves, of 2.9 and 2.9 Å, and advances by (-2.5, 4.4) Å."}, "sites_and_saddles_in_RPBE": {"lowest site": {"place": "an hcp hollow (above an atom of the second layer)", "nearest_neighbours_A": "3 Co at 2.43", "height_over_the_clean_slab's_outermost_atom_A": 1.87, "most_displaced_atom_of_the_slab": "Co, by 0.03 Å", "adatom's_Bader_charge_e": 0.02, "adatom's_Hirshfeld_moment_muB_along_the_top_layer's": 0.07, "change_in_the_work_function_eV": -0.42, "atoms_around_the_adatom_A": "Cu 0.00 0.00 0.00; Co 1.28 -0.74 -1.92; Co 0.00 1.48 -1.92; Co -1.28 -0.74 -1.92; Mo 2.51 1.45 -1.86; Mo 0.00 -2.90 -1.86; Mo -2.51 1.45 -1.86; Co 0.00 0.00 -3.90"}, "saddle of the hop": {"energy_over_the_lowest_site_eV": 0.252, "place": "0.3 Å from a bridge", "nearest_neighbours_A": "1 Co at 2.33, 1 Mo at 2.57", "height_over_the_clean_slab's_outermost_atom_A": 2.0, "most_displaced_atom_of_the_slab": "Co, by 0.07 Å", "adatom's_Bader_charge_e": 0.0, "adatom's_Hirshfeld_moment_muB_along_the_top_layer's": -0.01, "change_in_the_work_function_eV": -0.45, "adatom's_rough_share_of_the_motion_along_the_path": 0.98, "atoms_around_the_adatom_A": "Cu 0.00 0.00 0.00; Co -1.02 0.03 -2.10; Mo 1.59 0.03 -2.02; Co 0.28 -2.13 -1.99; Co 0.28 2.18 -1.98; Co -2.23 -2.16 -2.05; Co -2.23 2.22 -2.04; Mo -3.48 0.03 -2.01; Co 2.81 -2.15 -2.04; Co 2.81 2.21 -2.05; Co 0.29 0.76 -4.05"}, "other site 1": {"energy_over_the_lowest_site_eV": 0.021, "place": "an fcc hollow (above no atom of the second layer)", "nearest_neighbours_A": "3 Co at 2.44", "height_over_the_clean_slab's_outermost_atom_A": 1.89, "most_displaced_atom_of_the_slab": "Co, by 0.02 Å", "adatom's_Bader_charge_e": 0.02, "adatom's_Hirshfeld_moment_muB_along_the_top_layer's": 0.06, "change_in_the_work_function_eV": -0.41, "atoms_around_the_adatom_A": "Cu 0.00 0.00 0.00; Co 0.00 -1.48 -1.94; Co 1.28 0.74 -1.94; Co -1.28 0.74 -1.94; Mo 2.50 -1.44 -1.88; Mo -2.50 -1.44 -1.88; Mo 0.00 2.89 -1.88"}}, "clean_surface": {"work_function_eV": {"RPBE": 4.81, "r²SCAN+rVV10": 5.06}, "top_layer's_d_band_centre_from_the_Fermi_level_eV": {"RPBE": {"Co": -1.35, "Mo": -0.69}}, "largest_Hirshfeld_moment_of_an_atom_muB": {"RPBE": 1.79, "r²SCAN+rVV10": 1.87}}, "free_atom": {"moment_muB": {"RPBE": 1.0, "r²SCAN+rVV10": 1.0}}, "run_times": ["r²SCAN+rVV10 relaxation of a bulk metal in the DFT code (2 atoms): 14 s on 8 vCPUs (AMD EPYC).", "r²SCAN+rVV10 relaxation of a clean slab (64 atoms): 303 s on 16 vCPUs (AMD EPYC).", "RPBE relaxation of a bulk metal in the DFT code (2 atoms): 13 s on 8 vCPUs (AMD EPYC).", "RPBE relaxation of a clean slab, 2 runs (64 atoms): 108 to 215 s each on 16 vCPUs (AMD EPYC, Intel Xeon).", "search for sites and paths on the learned potential PET-OMat-S v1.0.0 (65 atoms): 167 s on 8 vCPUs (AMD EPYC).", "RPBE single points that steer the search in the DFT code, 5 runs (65 atoms): 74 to 262 s each on 16 vCPUs (AMD EPYC 9755, Intel Xeon, Intel Xeon 6975P-C).", "search for sites and paths on the learned potential PET-OMat-S v1.0.0, corrected to the DFT points so far, 2 runs (65 atoms): 199 to 261 s each on 8 vCPUs (AMD EPYC).", "RPBE points that settle a minimum, and its search for lower states, in the DFT code, 2 runs (65 atoms): 161 to 469 s each on 16 vCPUs (AMD EPYC).", "RPBE points that settle a saddle, and its search for lower states, in the DFT code (65 atoms): 245 s on 16 vCPUs (AMD EPYC).", "RPBE single point of a clean slab, with the search for lower states, in the DFT code (64 atoms): 379 s on 16 vCPUs (Intel Xeon Platinum 8488C).", "RPBE states of a free atom in the DFT code (1 atoms): 11 s on 8 vCPUs (AMD EPYC).", "RPBE single points for the adatom's vibrations in the DFT code, 2 runs (65 atoms): 360 to 377 s each on 16 vCPUs (Intel Xeon).", "r²SCAN+rVV10 single point of a clean slab, with the search for lower states, in the DFT code (64 atoms): 277 s on 16 vCPUs (AMD EPYC 9R45).", "r²SCAN+rVV10 states of a free atom in the DFT code (1 atoms): 30 s on 8 vCPUs (AMD EPYC).", "r²SCAN+rVV10 points that settle a minimum, and its search for lower states, in the DFT code, 2 runs (65 atoms): 494 to 651 s each on 16 vCPUs (Intel Xeon, Intel Xeon 6975P-C).", "r²SCAN+rVV10 points that settle a saddle, and its search for lower states, in the DFT code (65 atoms): 686 s on 16 vCPUs (Intel Xeon)."]}